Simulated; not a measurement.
{"formula": "GaN", "space_group": "F-43m", "property": "point defect", "of": {"defect": "Ga vacancy"}, "method": {"name": "r²SCAN supercell at one k-point, searched from several starting structures in PBEsol, corrected for its size, and set against HSE06's band edges", "program": "VASP 6.6.1, with our DFT code for the band edges and the permittivity, and pydefect 0.10.1 for the correction", "known_error": "This sort of defect wasn't checked systematically, but donors' levels deeper than 0.1 eV were 0.4 eV from measured ones on average, and anion vacancies' 0.6 eV, and localised holes were up to 0.8 eV too deep; formation energies were 0.5 eV off for Schottky and Frenkel pairs, nearly all in halides, and a like calculation of neutral oxygen vacancies was 0.8 eV off."}, "notes": ["At a charge of −1 or above, the vacancy's holes can bond the anions around it in many ways. So further starting structures brought those anions together, or moved one towards the empty site. The most promising new structures, if any, were also relaxed in r²SCAN, and count where it finds them clearly lower. A still lower one isn't ruled out.", "N₂ is taken as no richer than at 1000 K and 1 bar, and all else is at 0 K.", "The remaining notes are on the crystal's structure and ground state.", "The gap in r²SCAN is typically 20 to 30% too narrow, by our tests."], "caution": "Some of these results are doubtful; see the notes after them.", "structure": {"cell": {"a": 4.498}, "sites": [["Ga", "4a", 0, 0, 0], ["N", "4c", 0.25, 0.25, 0.25]], "relaxed_in": "r²SCAN", "starting_structure": "a calculated one from the Open Quantum Materials Database"}, "values": {"host_band_gap_eV": 3.0, "stable_charges": null, "transition_levels": [{"charges": "+3/+1", "above_valence_band_eV": null, "below_conduction_band_eV": null}, {"charges": "+1/0", "above_valence_band_eV": null, "below_conduction_band_eV": null}, {"charges": "0/-1", "above_valence_band_eV": 1.48, "below_conduction_band_eV": 1.53}, {"charges": "-1/-2", "above_valence_band_eV": null, "below_conduction_band_eV": null}, {"charges": "-2/-3", "above_valence_band_eV": 2.77, "below_conduction_band_eV": 0.23, "kind": "hole localised at the defect"}], "formation_energy_with_fermi_level_at_valence_band_top_eV": {"+3": 5.57, "+2": 6.38, "+1": null, "0": 6.99, "-1": 8.46, "-2": 10.58, "-3": 13.35}, "formation_energy_with_fermi_level_in_mid_gap_eV": 6.96, "growth_for_these_energies": {"favours_the_defect": "most", "chemical_potentials_from_elements_at_0_K_eV": {"Ga": -0.26}, "in_equilibrium_with": ["N₂ gas at 1000 K and 1 bar"]}, "opposite_growth": {"chemical_potentials_from_elements_at_0_K_eV": {"Ga": 0.0}, "in_equilibrium_with": ["elemental Ga"], "adds_to_formation_energy_eV": 0.26}, "unpaired_electrons": {"+3": 0, "+1": 0, "0": 3, "-1": 2, "-2": 1, "-3": 0}, "capture_of_a_carrier": {"charge_before": 0, "captures": "electron", "zero_phonon_line_eV": 1.53, "relaxation_energy_eV": 0.48, "mean_phonon_energy_meV": 44, "huang_rhys_factor": 10.9, "classical_barrier_to_nonradiative_capture_eV": 0.57, "emission_peak_if_radiative_eV": 1.05, "emission_width_at_300_K_eV": 0.41}}, "ground_state": {"method": "r²SCAN", "program": "our DFT code", "energy_above_hull_meV_per_atom": 7, "magnetic_order": "none"}, "repeats": [{"of": "the study of a defect", "report": ["Where the record gives no value, any figure that this repeat has for it isn't a value either.", "With r²SCAN, our DFT code recomputed the charge states that are stable or nearly so, on VASP's structures, with its own PAW files and elemental energies. The conditions of growth, the permittivity and HSE06's shift of the band edges weren't recomputed. Our DFT code's orbitals weren't examined, so VASP's runs decide which states count, and which of them move with a band edge. VASP's values are in brackets. Counting from the valence-band top, it has (+3/0) at 0.48 eV (0.47 eV); (0/−1) at 1.47 eV (1.48 eV); (−1/−2) unsettled at 2.12 eV (unsettled at 2.12 eV); (−2/−3) at 2.76 eV (2.77 eV). The defect's formation energy in mid-gap is 6.99 eV (6.96 eV), and its emission peaks at 1.07 eV (1.05 eV). The band is 0.40 eV wide (0.41 eV) at 300 K, but that keeps the phonons' energy from VASP's forces. The light is that of the transition that was picked from VASP's levels, and its relaxation is 0.46 eV (0.48 eV).", "The repeat doesn't remove any doubt that the notes give."], "run_times": {"this_calculation": ["Our DFT code, r²SCAN single point, 9 runs (1 k-point): from 10 s (53 atoms, charged cell) to 29 s (53 atoms, spin-polarised, charged cell) on 4 vCPUs (AMD EPYC), summing to 3.0 min.", "pydefect, finite-size charge corrections, 8 runs: 2 to 3 s each on 4 vCPUs, summing to 17 s.", "Our DFT code, r²SCAN single point (53 atoms, 1 k-point, charged cell): 10 s on 4 vCPUs (AMD EPYC).", "Our DFT code, r²SCAN single point with band energies, 2 runs (2 atoms, 9×9×9 k-mesh): 4 s (bands at 37 k-points) and 4 s (bands at 26 k-points) on 4 vCPUs (AMD EPYC).", "Together these used 14 vCPU-minutes."]}}], "notes_on_the_results": {"notes": ["Charges from +3 to −3 were calculated, in a supercell of 54 atoms whose images lie 9.5 Å apart. There, at one mean-value k-point, away from Γ, VASP relaxed 40 defect structures with PBEsol, and then, with r²SCAN, the best at each charge that the defect held. A relaxation stops, often at its first step in the second functional, once it is predicted to gain under 4 meV more in the first or 8 meV in the second, and that gain is counted. One that runs out of steps may have up to 50 meV left. The size correction (after Kumagai and Oba) uses a static permittivity of 9.9.", "Aligned by the mean electrostatic potential, HSE06's valence-band top lies 0.56 eV below r²SCAN's, and its conduction-band bottom 0.29 eV above r²SCAN's, whose gap is 2.15 eV with the supercell's settings. Unless it is said below, a deep level stays put while those edges move, so its depth changes by that edge's shift.", "The level (−1/−2) isn't settled, since if the localised hole comes out too deep, it comes out too near the valence band. The crossing (−1/−3) doesn't depend on that, and lies 2.44 eV above the valence-band top. At the level (−2/−3) the hole is localised on a single N (one with 3 Ga neighbours). Its energy is taken from the orbital that it empties, in the distorted cell with that orbital filled, since r²SCAN would spread it out, and moves with the valence-band top from r²SCAN to HSE06.", "At a charge of −3, its 4 nearest N (at first 1.95 Å away) move about 0.1 Å outwards. At a charge of −1, with two unpaired electrons and 56% of the atoms' spin on two N, its 4 nearest N (at first 1.95 Å away) move about 0.15 Å outwards. At a charge of 0, with three unpaired electrons and 80% of the atoms' spin on four N, its 4 nearest N (at first 1.95 Å away) move about 0.2 Å outwards. At a charge of +3, one N atom nearby moves 2.1 Å, into the empty site, and then has 3 N at 1.51 to 1.56 Å. At a charge of −2 the defect has the localised hole. 56% of its orbital is on one N, with 15% in all on two more N nearby. The first N's 3 bonds to Ga, of 1.86 Å, lengthen by 0.05 Å.", "At a charge of 0 the defect can capture an electron from the conduction-band bottom, which frees 1.53 eV. The atoms then move, by 1.6 amu^½ Å in mass-weighted distance, and give 0.48 eV to phonons, so the emission peaks at 1.05 eV. Of that relaxation, 0.16 eV is the correction for the cell's size, mostly for the ions' polarisation beyond it. The motion and its forces are only those within the cell. By the forces that set off that motion, the phonons' mean energy is 44 meV, and so the Huang–Rhys factor is 11. That makes the band 0.34 eV wide at half its height in the cold, and 0.41 eV at 300 K. The two states' parabolas cross 0.57 eV up, which is the classical barrier to capture without light. Any error in HSE06's gap passes into these energies. Stiff modes rule the phonons' mean energy, so the Huang–Rhys factor is a lower bound. In our tests in GaN, this method's emission peaks were 0.15 to 0.9 eV too low.", "The closed shell at a charge of +1 came out unstable beside a stable open one, from whose structure it wasn't started. So a lower form or spin of it may have been missed, and its energy and levels aren't settled.", "These numbers aren't settled, and are only for information. The charges that came out stable are +3, 0, −1, −2 and −3. With the Fermi level at the valence-band top, the formation energy came out at 7.32 eV at a charge of +1. Counted from the valence-band top, the runs put the level (+3/0) at 0.47 eV and the level (−1/−2) at 2.12 eV.", "The size correction reaches 2.9 eV, so the energy at a charge of −3 is less sure. Its structure at a charge of +1 isn't described here, and may differ by bonds that are broken or made. Each charge's spin was chosen at a k-point that splits degenerate levels, and in PBEsol unless another came close there, so a higher one may be the true one. At a charge of +3 it has in effect become N on Ga's site beside a vacancy of N. No barrier to that change was calculated, so a plain vacancy may persist, with other levels. Only the nearest neighbours are listed, so longer bonds may be left out. HSE06 often makes so wide a gap too narrow, by a few tenths of an eV or, in the widest, by over 2 eV, so levels may lie further from one edge or both than is given, and one just inside the true gap may be missed. The edges' error also passes into the formation energies of charged states, and of those with a shallow or localised carrier.", "The remaining notes are on the crystal's structure and ground state.", "The crystal lies 7 meV per atom above another structure of this formula, one from the Materials Project in space group P6_3mc."]}, "run_times": {"this_property": ["Our DFT code, r²SCAN single point (2 atoms, 7×7×7 k-mesh): 3 s on 4 vCPUs (Intel Xeon 6975P-C).", "Our DFT code, HSE06 single point (2 atoms, 7×7×7 k-mesh): 2 s on 16 vCPUs (AMD EPYC).", "Our DFT code, r²SCAN single point with band energies (2 atoms, 9×9×9 k-mesh, bands at 4 k-points): 5 s on 4 vCPUs (AMD EPYC).", "Our DFT code, r²SCAN DFPT Γ-point phonons, permittivity and Born charges with their ground state (2 atoms, 9×9×9 k-mesh, further k-points of its own for the field's response): 14 s on 4 vCPUs (Intel Xeon Platinum 8124M).", "pydefect, finite-size charge corrections, 46 runs: 2 to 3 s each on 4 vCPUs (AMD EPYC), summing to 96 s.", "Its runs, timed or not, include those on the perfect crystal, and any on an element, but not those behind its hull of competing phases."]}}